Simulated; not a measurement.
{"formula": "Ca2SiO4", "space_group": "I4/mmm", "property": "phonon spectrum", "method": {"name": "harmonic phonons by finite displacements in r²SCAN", "program": "The DFT code for the forces and phonopy 4.13 for the interpolation, with our own scripts for the force constants and sums", "known_error": "In our tests of r²SCAN on insulators without moments, the highest optical frequency at Γ, without any longitudinal shift, was typically 1.3% from the measured one (91 crystals) and the entropy at 298 K 1.2% (62), with nine in ten within about 6 and 4%, but one soft polar mode was 30% too low."}, "notes": ["The force constants are from frozen waves at 15 distinct wavevectors, on a superlattice that is at least 14 Å across.", "The LO–TO splitting is from Born charges and ε∞ found by perturbation theory with r²SCAN.", "The optical frequencies at Γ are without the shift of the longitudinal modes.", "The sums over the modes are given whether or not the crystal survives to each temperature, and leave out anharmonicity and thermal expansion.", "An instability between the calculated wavevectors could be missed, as could a weak one to a uniform strain.", "The Debye temperature is that of a Debye spectrum with the same mean frequency, and can lie far from the usual one, which rests on the sound waves.", "The dispersion's lines are in the reciprocal axes of the conventional cell, and run from Γ up to the wave that doubles the primitive cell. A point with * is interpolated, which is least sure for the lowest branches, and can make a real mode imaginary. At ζ = 0 the longitudinal modes have their shift for that direction.", "Wavevectors q are in the reciprocal axes of the conventional cell.", "The remaining notes are on the crystal's structure and ground state.", "The gap in r²SCAN is typically 20 to 30% too narrow, by our tests."], "structure": {"cell": {"a": 3.567, "c": 11.637}, "sites": [["Ca", "4e", 0, 0, 0.3538], ["Si", "2a", 0, 0, 0], ["O", "4c", 0, 0.5, 0], ["O", "4e", 0, 0, 0.1553]], "relaxed_in": "r²SCAN", "starting_structure": "a calculated one from the Materials Project"}, "values": {"has_imaginary_modes": false, "highest_frequency_cm-1": 880, "optical_frequencies_at_gamma_cm-1": [202, 202, 238, 238, 302, 334, 358, 358, 377, 377, 402, 442, 442, 533, 621, 630, 742, 742], "highest_longitudinal_frequency_at_gamma_cm-1": 835, "frequencies_at_zone_boundary_cm-1": {"q = (0, 0, 1)": [115, 115, 172, 172, 215, 241, 241, 269, 321, 361, 361, 370, 370, 400, 444, 444, 614, 695, 742, 742, 754], "q = (1/2, 1/2, 0)": [123, 162, 187, 199, 223, 237, 240, 271, 285, 338, 371, 466, 469, 502, 522, 530, 578, 588, 652, 655, 879], "q = (1/2, 0, 1/2)": [181, 183, 195, 202, 229, 238, 256, 319, 324, 380, 384, 404, 433, 433, 481, 551, 566, 599, 714, 726, 807]}, "dispersion_cm-1": {"(ζ, 0, 0)": {"ζ = 0": [0, 0, 0, 202, 202, 238, 302, 312, 334, 358, 359, 377, 377, 402, 442, 533, 621, 630, 647, 742, 835], "ζ = 1/4": [127, 127, 188, 195, 209, 248, 268, 275, 334, 379, 380, 389, 398, 442, 480, 541, 565, 617, 668, 734, 832], "ζ = 1/2": [180, 182, 182, 223, 227, 243, 256, 302, 324, 381, 391, 404, 433, 433, 494, 535, 559, 613, 712, 726, 807], "ζ = 3/4": [148, 169, 174, 176, 233, 246, 284, 289, 305, 330, 369, 389, 395, 443, 470, 491, 601, 655, 686, 735, 819], "ζ = 1": [115, 115, 172, 172, 215, 241, 241, 269, 321, 361, 361, 370, 370, 400, 444, 444, 614, 695, 742, 742, 754]}, "(ζ, ζ, 0)": {"ζ = 0": [0, 0, 0, 202, 202, 238, 302, 312, 334, 358, 359, 377, 377, 402, 442, 533, 621, 630, 647, 742, 835], "ζ = 1/8*": [79, 86, 146, 197, 211, 249, 276, 290, 325, 350, 366, 394, 395, 449, 465, 537, 591, 623, 652, 718, 851], "ζ = 1/4": [141, 154, 195, 218, 222, 258, 265, 265, 278, 319, 381, 427, 471, 494, 535, 535, 538, 606, 652, 659, 873], "ζ = 3/8*": [167, 175, 200, 210, 216, 224, 243, 279, 283, 319, 375, 456, 485, 521, 529, 546, 550, 587, 627, 661, 879], "ζ = 1/2": [123, 162, 187, 199, 223, 237, 240, 271, 285, 338, 371, 466, 469, 502, 522, 530, 578, 588, 652, 655, 879]}, "(0, 0, ζ)": {"ζ = 0": [0, 0, 0, 202, 202, 238, 238, 334, 358, 358, 371, 377, 377, 402, 442, 442, 621, 628, 742, 742, 793], "ζ = 1/4*": [38, 38, 65, 199, 199, 238, 238, 329, 359, 359, 364, 376, 376, 402, 443, 443, 616, 640, 742, 742, 789], "ζ = 1/2": [73, 73, 127, 191, 191, 239, 239, 315, 346, 359, 359, 374, 374, 401, 443, 443, 614, 661, 742, 742, 778], "ζ = 3/4*": [102, 102, 179, 179, 182, 240, 240, 291, 328, 360, 360, 371, 371, 401, 444, 444, 613, 683, 742, 742, 763], "ζ = 1": [115, 115, 172, 172, 215, 241, 241, 269, 321, 361, 361, 370, 370, 400, 444, 444, 614, 695, 742, 742, 754]}}, "density_of_states": {"bin_width_cm-1": 50, "percent_of_modes": [0, 1, 3, 12, 13, 12, 6, 8, 5, 8, 8, 6, 5, 5, 3, 0, 2, 2]}, "mean_frequency_cm-1": 404, "mean_frequency_by_element_cm-1": {"Ca": 239, "Si": 487, "O": 465}, "debye_temperature_of_the_mean_frequency_K": 774, "widest_gap_cm-1": 0, "zero_point_energy_meV_per_atom": 75.1, "vibrational_free_energy_meV_per_atom": {"50 K": 75, "100 K": 74, "200 K": 69, "298 K": 56, "600 K": -17, "1000 K": -168}, "vibrational_entropy_J_per_K_mol_atoms": {"50 K": 0.3, "100 K": 2.4, "200 K": 9.0, "298 K": 15.4, "600 K": 29.9, "1000 K": 42.0}, "isochoric_heat_capacity_J_per_K_mol_atoms": {"50 K": 1.1, "100 K": 5.7, "200 K": 13.7, "298 K": 18.1, "600 K": 22.8, "1000 K": 24.1}, "isochoric_specific_heat_at_298_K_J_per_g_K": 0.735, "mean_on_site_force_constant_N_per_m": {"Ca": 152, "Si": 439, "O": 237}, "rms_displacement_along_one_axis_at_298_K_Å": {"Ca": 0.068, "Si": 0.053, "O": 0.071}, "rms_displacement_along_one_axis_at_0_K_Å": {"Ca": 0.044, "Si": 0.039, "O": 0.053}, "rms_displacement_by_axis_at_298_K_Å": {"Ca": {"c": 0.061, "perpendicular to c": 0.071}, "Si": {"c": 0.055, "perpendicular to c": 0.052}, "O": {"c": 0.069, "perpendicular to c": 0.071}}}, "measured": ["Measured on Ca2SiO4 (phase not stated): heat capacity 128.8 J/(mol K), or 18.4 J/(K·mol of atoms) (single crystal, 298 K).", "Measured on Ca2SiO4 (phase not stated): heat capacity 30.69 cal/(mol K) (298 K).", "Measured on Ca2SiO4 (γ, Pnma): heat capacity 30.27 cal/(mol K), or 18.09 J/(K·mol of atoms) (298 K).", "Measured on Ca2SiO4 (phase not stated): standard entropy 120.5 J/(mol K) (298 K).", "Measured on Ca2SiO4 (orthorhombic): standard entropy 120 J/(mol K)."], "ground_state": {"method": "r²SCAN", "program": "dft", "energy_above_hull_meV_per_atom": 153, "magnetic_order": "none"}, "notes_on_the_results": {"notes": ["The zone's boundary is listed only where a wave doubles the cell. The softest mode there has 42% of its kinetic energy on Ca, 39% on O and 19% on Si, and moves the atoms mostly perpendicular to c.", "The spectrum has no gap wider than 6 cm⁻¹.", "The remaining notes are on the crystal's structure and ground state.", "The crystal lies 153 meV per atom above another structure of this formula, a measured one (COD 9014595) in space group Pnma."]}, "run_times": {"this_property": ["r²SCAN single point, 17 runs: from 5 s (7 atoms, 256 k-points) to 22 s (14 atoms, 128 k-points) on 4 vCPUs (AMD EPYC), summing to 4.3 min.", "r²SCAN single point, 16 runs (28 atoms, 64 k-points): 11 to 22 s each on 16 vCPUs (AMD EPYC), summing to 3.6 min.", "r²SCAN single point, 35 runs: from 10 s (28 atoms, 64 k-points) to 32 s (56 atoms, 32 k-points) on 16 vCPUs (AMD EPYC), summing to 13 min.", "r²SCAN single point, 8 runs (14 atoms, 128 k-points): 21 to 22 s each on 4 vCPUs (AMD EPYC), summing to 2.8 min.", "r²SCAN DFPT permittivity and Born charges with their ground state (7 atoms, 147 k-points, further k-points of its own for the field's response): 8 s on 4 vCPUs (AMD EPYC).", "phonopy, phonon spectrum and thermal properties from given force constants (7 atoms): 3 s on 4 vCPUs (Intel Xeon).", "phonopy, phonon density of states from given force constants (7 atoms): 2 s on 4 vCPUs (Intel Xeon).", "phonopy, phonon dispersion from given force constants (7 atoms): 2 s on 4 vCPUs (Intel Xeon).", "Together these used 4.9 vCPU-hours."]}}